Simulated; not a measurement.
{"formula": "Zr4N3", "space_group": "I4/mmm", "property": "Bader charges", "method": {"name": "r²SCAN, with Bader's analysis of the density", "program": "our DFT code", "known_error": "In our tests on over 100 crystals, our DFT code's and VASP's mean charges of an element differed by 0.01 e in the median, and by about 0.3 e at most, in perchlorates, where our DFT code's match a calculation with all the electrons."}, "notes": ["Sites are numbered by element in the order of the structure's list, and are given only where an element's atoms differ by 0.05 e or more.", "A Bader charge is not an oxidation state: in a salt it's usually smaller, and in an alloy it also counts how the atoms share the space.", "Our own script averages the atoms' charges, and gives any maximum of the density on a bond between two like atoms of a non-metal or metalloid to those atoms.", "Electrons between the atoms, as in an electride, count as an atom's unless the density has a maximum there."], "caution": "The crystal's structure or ground state is in some doubt; see the notes after the results.", "values": {"mean_charges_e": {"Zr": 1.5, "N": -2.0}, "charges_of_unlike_sites_e": {"Zr1": 1.22, "Zr2": 1.77}, "mean_basin_volumes_Å3": {"Zr": 14.7, "N": 12.7}}, "structure": {"cell": {"a": 4.579, "c": 9.251}, "sites": [["Zr", "4c", 0, 0.5, 0], ["Zr", "4e", 0, 0, 0.2371], ["N", "2a", 0, 0, 0], ["N", "4d", 0, 0.5, 0.25]], "relaxed_in": "r²SCAN", "starting_structure": "a calculated one from the Alexandria database"}, "ground_state": {"method": "r²SCAN", "program": "our DFT code", "energy_above_hull_meV_per_atom": 30, "magnetic_order": "none"}, "notes_on_the_results": {"notes": ["The remaining notes are on the crystal's structure and ground state.", "Another structure of this formula, one from OQMD in space group C2/m, lies 28 meV per atom below the crystal."]}, "run_times": {"this_property": ["Our DFT code, r²SCAN single point with Bader charges (7 atoms, 972 k-points): 15 s on 4 vCPUs (AMD EPYC)."]}}